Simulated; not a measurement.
{"formula": "TiRuSi", "space_group": "Pnma", "property": "relaxed structure and formation energy", "method": {"name": "r²SCAN", "program": "dft", "known_error": "On alloys and other crystals with few anions or none in our tests, it missed measured formation enthalpies by 0.05 eV per atom and volumes by 1.5% on average. Its competing phases and elements may have used one too. Put on one zero, their energies agreed within 0.13 meV per atom in nine of ten, but about one magnetic run in fifty ended in another state."}, "notes": ["A learned potential took the relaxation's first steps, and DFT finished it. No distortion of lower symmetry was looked for, except any that an order of spins or orbitals brings, so the crystal may be unstable against one.", "The hull is built from a list of measured and predicted phases of these elements, in the same method. Most of those were relaxed by a learned potential and then loosely by DFT, which in a few left the potential's cell as it was.", "In our tests the cohesive energies of 22 transition metals missed by 0.4 eV per atom on average, and a compound carries its elements' errors in proportion.", "The states at the Fermi level are averaged over about 0.1 eV.", "The formation energy is relative to ω-Ti (lower in r²SCAN than its usual form), hcp Ru and diamond Si.", "A real form can lie above another if it is made at high pressure or temperature. DFT can also misrank two forms, as r²SCAN puts rutile above anatase, and hcp Co above bcc."], "values": {"formation_energy_eV_per_atom": -0.87, "energy_above_hull_meV_per_atom": 55, "cohesive_energy_eV_per_atom": 6.09, "band_gap_eV": 0.0, "states_at_fermi_level_per_eV_per_atom": 0.22, "unenhanced_sommerfeld_coefficient_mJ_per_K2_per_mol_of_atoms": 0.53, "density_g_per_cm3": 6.79, "volume_Å3_per_atom": 14.42, "magnetic_order": "none", "dimensions_of_bonding": 3, "is_polar": false, "nearest_neighbours_Å": {"Ru–Si": 2.38, "Ti–Si": 2.7}, "neighbours": {"Ti": "5 Si (2 at 2.70, 2 at 2.73 and 1 at 2.77 Å), 6 Ru (2 at 2.76, 2 at 2.87 and 2 at 2.99 Å) and 4 Ti (2 at 3.17 and 2 at 3.38 Å) [1 more Si at 3.36 Å]", "Ru": "4 Si (2 at 2.38, 1 at 2.40 and 1 at 2.41 Å), 6 Ti (2 at 2.76, 2 at 2.87 and 2 at 2.99 Å) and 2 Ru at 2.93 Å", "Si": "4 Ru (2 at 2.38, 1 at 2.40 and 1 at 2.41 Å) and 5 Ti (2 at 2.70, 2 at 2.73 and 1 at 2.77 Å)"}, "shortest_distances_of_other_pairs_Å": {"Si–Si": 3.57}, "lowest_mixture_of_other_formulas": [{"formula": "Ru2TiSi", "space_group": "Fm-3m", "share_of_atoms": 0.667, "formation_energy_eV_per_atom": -0.968, "structure_is_from": "the Materials Project"}, {"formula": "TiSi", "space_group": "Pnma", "share_of_atoms": 0.333, "formation_energy_eV_per_atom": -0.796, "structure_is_from": "the Materials Project"}], "energy_above_that_mixture_meV_per_atom": 41}, "measured": ["Measured on TiSiRu (Ima2): volume 14.16 Å³/atom (diffraction)."], "structure": {"cell": {"a": 6.122, "b": 3.973, "c": 7.114}, "sites": [["Ti", "4c", 0.0086, 0.25, 0.1922], ["Ru", "4c", 0.163, 0.25, 0.5559], ["Si", "4c", 0.2775, 0.25, 0.8796]], "relaxed_in": "r²SCAN", "before_relaxation": {"source": "a calculated one from the Materials Project", "space_group": "Pnma", "cell": {"a": 6.099, "b": 3.954, "c": 7.268}, "sites": [["Ti", "4c", 0.0197, 0.25, 0.1863], ["Ru", "4c", 0.1651, 0.25, 0.5559], ["Si", "4c", 0.2759, 0.25, 0.8758]]}}, "notes_on_the_results": {"notes": ["The crystal lies 55 meV per atom above another structure of this formula, a measured one (COD 1523929) in space group Ima2. That structure has a formation energy of −0.924 eV per atom and 14.1 Å³ per atom, and is listed with 18 atoms in its primitive cell. On its own mesh of k-points, that structure's gap is zero in r²SCAN.", "The relaxed crystal is itself among the listed phases, one from the Materials Project, and the Materials Project or the COD lists a sample in its space group.", "No lower state came from starting with parallel spins.", "It has no gap, as the valence and conduction bands overlap, by at least 0.32 eV."]}, "run_times": {"relaxation_and_ground_state": ["r²SCAN single point, 4 runs (12 atoms): from 7 s (200 k-points, light settings) to 14 s (200 k-points, spin-polarised, light settings) on 4 vCPUs, summing to 47 s.", "r²SCAN single point (12 atoms, 540 k-points): 7 s on 16 vCPUs (AMD EPYC).", "r²SCAN relaxation (12 atoms, 224 k-points, 7 steps): 13 s on 16 vCPUs (AMD EPYC).", "r²SCAN single point with band energies, 2 runs (12 atoms, 240 k-points): 11 s (bands at 238 k-points) and 19 s (bands at 692 k-points) on 16 vCPUs (AMD EPYC).", "r²SCAN single point with band energies, 2 runs (12 atoms, 240 k-points): 17 s (bands at 22 k-points) and 19 s (bands at 25 k-points) on 4 vCPUs (AMD EPYC).", "Together these used 19 vCPU-minutes."]}}